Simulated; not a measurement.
{"formula": "BaCu4Si2", "space_group": "I4/mcm", "property": "plasma frequency and Fermi velocity", "method": {"name": "r²SCAN", "program": "The DFT code and BoltzTraP2 26.3.1", "known_error": "In our tests on 28 metals, its plasma frequencies missed the measured ones by 13% in the median and were mostly too high, most of all in the magnets Fe and FeSn, at 1.7 and 2.6 times the measured."}, "notes": ["BoltzTraP2 interpolated the bands from 1503 irreducible k-points. The sums over the Fermi surface are at 300 K, without spin–orbit coupling. The plasma frequency is Drude's, unscreened. All electrons are taken to have one mean free path λ, which isn't calculated. Correlations that make electrons heavier are left out."], "values": {"plasma_frequency_eV": 4.64, "rms_fermi_velocity_1e5_m_per_s": 6.07, "resistivity_times_mean_free_path_1e-16_ohm_m2": 15.1, "lowest_plasma_frequency_eV": 4.37, "highest_plasma_frequency_eV": 5.13, "resistivity_times_mean_free_path_along_best_axis_1e-16_ohm_m2": 12.3, "resistivity_times_mean_free_path_along_worst_axis_1e-16_ohm_m2": 17.0}, "structure": {"cell": {"a": 7.958, "c": 7.145}, "sites": [["Ba", "4a", 0, 0, 0.25], ["Cu", "16l", 0.142, 0.642, 0.1646], ["Si", "8h", 0.352, 0.852, 0]], "relaxed_in": "r²SCAN", "starting_structure": "a calculated one from the Alexandria database"}, "ground_state": {"method": "r²SCAN", "program": "dft", "energy_above_hull_meV_per_atom": 77, "magnetic_order": "none"}, "notes_on_the_results": {"notes": ["The plasma frequency is 4.37 eV in the ab plane and 5.13 along c, with a root mean square of 4.64. On their own k-mesh, these sums have 0.36 states per eV and atom at the Fermi level.", "The resistivity times λ is 17.0 × 10⁻¹⁶ Ω m² in the ab plane and 12.3 along c, with a harmonic mean of 15.1."]}, "run_times": {"this_property": ["r²SCAN single point with band energies (14 atoms, 192 k-points, bands at 40 k-points): 93 s on 4 vCPUs (Intel Xeon).", "r²SCAN single point with band energies, 9 runs (14 atoms, 192 k-points): from 14 s (bands at 94 k-points) to 1.7 min (bands at 752 k-points) on 16 vCPUs (Intel Xeon), summing to 7.6 min.", "BoltzTraP2, band interpolation and Boltzmann transport, 5 runs (14 atoms, 6 bands): from 6 s (40 irreducible k-points) to 19 s (1,503 irreducible k-points) on 4 vCPUs (AMD EPYC), summing to 54 s.", "Together these used 2.2 vCPU-hours."]}}